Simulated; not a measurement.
{"formula": "BaYON", "space_group": "Pca2_1", "property": "orbital make-up of the electronic states", "method": {"name": "r²SCAN, with Löwdin's projections of the states", "program": "our DFT code", "known_error": "In our tests on 61 crystals, our DFT code and VASP agreed within 0.05 eV on a centre and 1 point on a share nine times in ten, but another choice of orbitals often changes a share by 10 to 60% of itself, and typically moves a centre by 0.1 eV, or by 0.3 for an early metal's d and 0.7 for a metal's p."}, "notes": ["Our DFT code projects the states on free atoms' orbitals, made orthogonal by Löwdin's method, and our own script averages over energy, so counts and shares are approximate.", "A shell's centre is the mean energy of the middle 80% of its filled states, over all its element's atoms, and its marks are the means around their 10% and 90% points. Its count includes its share of the bonds, so a formally empty shell has one too.", "What a shell has below the lowest energy that is counted, as in the 2s bands of N, O and F, is left out, so its count can be short.", "Energies are from the valence-band top, and states are counted down to −12 eV, or −17 for Ba 5p. A shell may have gaps between its marks, so its centre is a mean and needn't be a level. Weight in a distant band can pull a mark far out, and the centre too.", "The shares of the highest filled and the lowest empty state are means over any states that are degenerate with them. Those within 0.3 eV can differ, since a flatter band nearby can outweigh that state.", "The empty d shell of Ba is projected on for the shares, and not for the counts.", "The d shells of Ba and Y are wide enough to take in part of the neighbours' states, so their weight in the filled states can be too high.", "These states are calculated without spin–orbit coupling, which would split Ba 5p.", "The remaining notes are on the crystal's structure and ground state.", "The gap in r²SCAN is typically 20 to 30% too narrow, by our tests."], "caution": "Some of these results are doubtful; see the notes after them.", "values": {"filled_shells": {"Ba 5p": {"electrons_per_atom": 5.8, "centre_eV": -11.92, "lower_mark_eV": -12.7, "upper_mark_eV": -10.5}, "Y 4d": {"electrons_per_atom": 1.6, "centre_eV": -1.39, "lower_mark_eV": -6.2, "upper_mark_eV": -0.4}, "O 2p": {"electrons_per_atom": 5.2, "centre_eV": -2.27, "lower_mark_eV": -2.7, "upper_mark_eV": -1.5}, "N 2p": {"electrons_per_atom": 4.3, "centre_eV": -0.76, "lower_mark_eV": -1.7, "upper_mark_eV": -0.3}}, "shares_within_0.3_eV_of_the_valence_band_top_percent": {"N 2p": 75, "Y 4d": 9, "Ba 5d": 7, "O 2p": 4, "the rest": 5}, "shares_within_0.3_eV_of_the_conduction_band_bottom_percent": {"Ba 5d": 20, "Y 4d": 7, "N 2p": 3, "O 2p": 2, "the rest": 69}, "shares_of_the_highest_filled_state_percent": {"N 2p": 82, "Ba 5d": 6, "Y 4d": 5, "O 2p": 1, "the rest": 5}, "shares_of_the_lowest_empty_state_percent": {"Ba 5d": 5, "Y 4d": 2, "N 2p": 1, "the rest": 92}}, "structure": {"cell": {"a": 7.164, "b": 8.492, "c": 5.519}, "sites": [["Ba", "4a", 0.0803, 0.1399, 0], ["Y", "4a", 0.0901, 0.6084, 0.0159], ["O", "4a", 0.0495, 0.1566, 0.4837], ["N", "4a", 0.0997, 0.5979, 0.4283]], "relaxed_in": "r²SCAN", "starting_structure": "a calculated one from the Open Quantum Materials Database"}, "ground_state": {"method": "r²SCAN", "program": "our DFT code", "energy_above_hull_meV_per_atom": 137, "magnetic_order": "none"}, "notes_on_the_results": {"notes": ["The highest energy at which Ba 5p holds most of the states is −10.98 eV, with no empty range between that and the next filled states.", "The rest of the states lies in shells that aren't named, such as most elements' outer s, or in no orbital, as between the atoms. At the conduction-band bottom it is so large that the named shells are a poor description. Most metals' empty p shells aren't projected on, so their neighbours' counts and shares take in part of that weight."]}, "run_times": {"this_property": ["Our DFT code, r²SCAN single point with density of states, 2 runs (16 atoms, 60 k-points, 560-point k-mesh for the density of states): 50 to 59 s each on 16 vCPUs (AMD EPYC).", "Of these, the runs added for the analysis of the shells (methods run: r²SCAN) used 13 vCPU-minutes.", "Of these, the runs added for the analysis of the band edges (methods run: r²SCAN) used 16 vCPU-minutes.", "A calculation may also rest on runs that weren't added for it."]}}